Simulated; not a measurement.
{"formula": "HfTa5C6", "space_group": "C2/m", "property": "orbital make-up of the electronic states", "method": {"name": "r²SCAN, with Löwdin's projections of the states", "program": "our DFT code", "known_error": "In our tests on 61 crystals, our DFT code and VASP agreed within 0.05 eV on a centre and 1 point on a share nine times in ten, but another choice of orbitals often changes a share by 10 to 60% of itself, and typically moves a centre by 0.1 eV, or by 0.3 for an early metal's d and 0.7 for a metal's p."}, "notes": ["Our DFT code projects the states on free atoms' orbitals, made orthogonal by Löwdin's method, and our own script averages over energy, so counts and shares are approximate.", "A shell's centre is the mean energy of the middle 80% of its filled states, over all its element's atoms, and its marks are the means around their 10% and 90% points. Its count includes its share of the bonds, so a formally empty shell has one too.", "Energies are from the Fermi level, and states are counted down to −17 eV. A shell may have gaps between its marks, so its centre is a mean and needn't be a level. Weight in a distant band can pull a mark far out, and the centre too.", "Densities of states are of both spins, and are converged to about 5%, except beside narrow peaks and in dips. Those at the Fermi level are averaged over about 0.1 eV, so beside a steep edge they take in its tail.", "The rest of the states lies in shells that aren't named, such as most elements' outer s, or in no orbital, as between the atoms. Most metals' empty p shells aren't projected on, so their neighbours' counts and shares take in part of that weight.", "These states are calculated without spin–orbit coupling, which would split Hf 5d and Ta 5d."], "values": {"filled_shells": {"Hf 5d": {"electrons_per_atom": 2.9, "centre_eV": null, "lower_mark_eV": null, "upper_mark_eV": -1.8}, "Ta 5d": {"electrons_per_atom": 3.7, "centre_eV": null, "lower_mark_eV": null, "upper_mark_eV": -1.2}, "C 2p": {"electrons_per_atom": 3.4, "centre_eV": -4.78, "lower_mark_eV": -7.0, "upper_mark_eV": -2.1}}, "states_at_the_fermi_level_per_eV_per_atom": 0.29, "mean_states_per_eV_per_atom_in_ranges_from_the_fermi_level": {"−1.5 to 0 eV": 0.24, "−0.3 to 0 eV": 0.28, "0 to 0.3 eV": 0.28, "0 to 1.5 eV": 0.35}, "shares_at_the_fermi_level_percent": {"Ta 5d": 63, "C 2p": 25, "Hf 5d": 7, "the rest": 5}, "states_at_the_fermi_level_per_eV_per_atom_of_its_element": {"Hf 5d": 0.25, "Ta 5d": 0.44, "C 2p": 0.15}}, "structure": {"cell": {"a": 5.495, "b": 9.52, "c": 5.496, "beta": 109.46}, "sites": [["Hf", "2a", 0, 0, 0], ["Ta", "2d", 0, 0.5, 0.5], ["Ta", "4g", 0, 0.3332, 0], ["Ta", "4h", 0, 0.1658, 0.5], ["C", "4i", 0.2531, 0, 0.7494], ["C", "8j", 0.2472, 0.3317, 0.7463]], "relaxed_in": "r²SCAN", "starting_structure": "a calculated one from the Alexandria database"}, "ground_state": {"method": "r²SCAN", "program": "our DFT code", "energy_above_hull_meV_per_atom": 0, "magnetic_order": "none"}, "notes_on_the_results": {"notes": ["Part of Hf 5d lies far down, among the s bands, which pull its lower mark down to −12.2 eV, and can pull its centre too, which comes out at −5.39 eV, so neither is given as a value.", "Part of Ta 5d lies far down, among the s bands, which pull its lower mark down to −11.0 eV, and can pull its centre too, which comes out at −5.07 eV, so neither is given as a value.", "Within 1.5 eV of the Fermi level the density of states, per eV and atom and averaged over about 0.1 eV, is highest (0.45) at the upper end of that range. Within 1.5 eV of the Fermi level it is lowest (0.17) at the lower end of that range."]}, "run_times": {"this_property": ["Our DFT code, r²SCAN single point with density of states (12 atoms, 448 k-points, 2,925-point k-mesh for the density of states): 34 s on 16 vCPUs (AMD EPYC)."]}}